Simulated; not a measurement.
{"formula": "Ti3Cu4In2", "space_group": "P-3m1", "property": "orbital make-up of the electronic states", "method": {"name": "r²SCAN, with Löwdin's projections of the states", "program": "our DFT code", "known_error": "In our tests on 61 crystals, our DFT code and VASP agreed within 0.05 eV on a centre and 1 point on a share nine times in ten, but another choice of orbitals often changes a share by 10 to 60% of itself, and typically moves a centre by 0.1 eV, or by 0.3 for an early metal's d and 0.7 for a metal's p."}, "notes": ["Our DFT code projects the states on free atoms' orbitals, made orthogonal by Löwdin's method, and our own script averages over energy, so counts and shares are approximate.", "A shell's centre is the mean energy of the middle 80% of its filled states, over all its element's atoms, and its marks are the means around their 10% and 90% points. Its count includes its share of the bonds, so a formally empty shell has one too.", "Energies are from the Fermi level, and states are counted down to −12 eV, or −17 for Ti 3d, In 5s and In 5p. A shell may have gaps between its marks, so its centre is a mean and needn't be a level. Weight in a distant band can pull a mark far out, and the centre too.", "Densities of states are of both spins, and are converged to about 5%, except beside narrow peaks and in dips. Those at the Fermi level are averaged over about 0.1 eV, so beside a steep edge they take in its tail.", "The rest of the states lies in shells that aren't named, such as most elements' outer s, or in no orbital, as between the atoms. Most metals' empty p shells aren't projected on, so their neighbours' counts and shares take in part of that weight.", "These states are calculated without spin–orbit coupling, which would split In 5p.", "The remaining notes are on the crystal's structure and ground state.", "r²SCAN can give a metal moments that are too large, or that the real one lacks, and can choose the wrong order."], "structure": {"cell": {"a": 4.385, "c": 8.247}, "sites": [["Ti", "1a", 0, 0, 0], ["Ti", "2d", "1/3", "2/3", 0.4245], ["Cu", "2c", 0, 0, 0.349], ["Cu", "2d", "1/3", "2/3", 0.0972], ["In", "2d", "1/3", "2/3", 0.7765]], "relaxed_in": "r²SCAN", "starting_structure": "a calculated one from the Alexandria database"}, "values": {"filled_shells": {"Ti 3d": {"electrons_per_atom": 3.0, "centre_eV": -1.83, "lower_mark_eV": -4.6, "upper_mark_eV": -0.4}, "Cu 3d": {"electrons_per_atom": 9.7, "centre_eV": -3.62, "lower_mark_eV": -4.3, "upper_mark_eV": -2.6}, "In 5s": {"electrons_per_atom": 1.2, "centre_eV": -6.8, "lower_mark_eV": -8.7, "upper_mark_eV": -2.7}, "In 5p": {"electrons_per_atom": 3.0, "centre_eV": -3.26, "lower_mark_eV": -6.1, "upper_mark_eV": -1.0}}, "states_at_the_fermi_level_per_eV_per_atom": 0.37, "mean_states_per_eV_per_atom_in_ranges_from_the_fermi_level": {"−1.5 to 0 eV": 0.58, "−0.3 to 0 eV": 0.36, "0 to 0.3 eV": 0.43, "0 to 1.5 eV": 0.87}, "shares_at_the_fermi_level_percent": {"Ti 3d": 72, "Cu 3d": 9, "In 5p": 8, "the rest": 11}, "states_at_the_fermi_level_per_eV_per_atom_of_its_element": {"Ti 3d": 0.8, "Cu 3d": 0.072, "In 5s": 0.005, "In 5p": 0.13}}, "ground_state": {"method": "r²SCAN", "program": "our DFT code", "energy_above_hull_meV_per_atom": 31, "magnetic_order": "ferromagnetic"}, "notes_on_the_results": {"notes": ["Within 1.5 eV of the Fermi level the density of states, per eV and atom and averaged over about 0.1 eV, is highest (1.36) at +1.10 eV. Within 1.5 eV of the Fermi level it is lowest (0.34) at −0.05 eV."]}, "run_times": {"this_property": ["Our DFT code, r²SCAN single point with density of states (9 atoms, 405 k-points, 2,312-point k-mesh for the density of states, spin-polarised): 53 s on 16 vCPUs (AMD EPYC)."]}}